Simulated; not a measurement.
{"formula": "La7ScAl8O24", "space_group": "Pm-3m", "property": "refractive index and optical absorption", "method": {"name": "r²SCAN by independent particles, moved to HSE06's gap, without excitons, local fields, phonons or spin–orbit coupling", "program": "dft", "known_error": "In our tests on 54 crystals with direct gaps over 1.2 eV, it missed the refractive index measured below the gap by 3% on average, while Abbe numbers were about a quarter too high, and absorption near the edge was often only half the measured."}, "notes": ["r²SCAN misplaces the f levels of La, so the transitions from or to them are unreliable.", "The remaining notes are on the crystal's structure and ground state.", "The gap in r²SCAN is typically 20 to 30% too narrow, by our tests."], "structure": {"cell": {"a": 7.533}, "sites": [["La", "1a", 0, 0, 0], ["La", "3c", 0, 0.5, 0.5], ["La", "3d", 0.5, 0, 0], ["Sc", "1b", 0.5, 0.5, 0.5], ["Al", "8g", 0.2524, 0.2524, 0.2524], ["O", "12i", 0, 0.2511, 0.2511], ["O", "12j", 0.5, 0.2544, 0.2544]], "relaxed_in": "r²SCAN", "starting_structure": "a calculated one from the Materials Project"}, "values": {"refractive_index_at_long_wavelengths": 2.05, "electronic_permittivity": 4.2, "refractive_index_at_589_nm": 2.09, "abbe_number": 35, "onset_of_direct_absorption_at_1_per_μm_eV": 4.34, "onset_above_band_gap_eV": 0.21, "onset_of_direct_absorption_at_10_per_μm_eV": 4.72, "direct_absorption_at_589_nm_per_μm": 0, "efficiency_of_an_ideal_solar_cell_0.5_μm_thick_by_direct_absorption_percent": 0.0}, "ground_state": {"method": "r²SCAN", "program": "dft", "energy_above_hull_meV_per_atom": 65, "magnetic_order": "none"}, "notes_on_the_results": {"notes": ["Every transition is moved up by 1.07 eV, which makes the least direct gap 4.13 eV, as in HSE06. That is also its band gap. The calculated cell is nearly 8 copies of a smaller one, whose bands it folds together, so the least direct gap here may be an indirect gap of that smaller cell.", "The transition across r²SCAN's least direct gap, at Γ in this cell's folded zone, is weak: its Kane energy 2|p|²/m is 0.07 eV, as a mean over polarisations. Several states lie at each end, and the Kane energy is summed over those at one end. The first transition at that point whose mean Kane energy is 1 eV or more lies 0.45 eV higher.", "Up to 11 eV, the mean ε₂, smoothed by 0.1 eV, has peaks of 3.8 at 7.3 eV and 5.9 at 9.2 eV.", "The onsets share the error of HSE06's gap. In our tests on crystals other than halides to which it gave 4 to 6 eV, HSE06 missed 14 measured band gaps by 0.4 eV on average, nearly always too narrow, and 28 edges of absorption by as much, either way."]}, "run_times": {"this_property": ["HSE06 single point with band energies (40 atoms, 3×3×3 k-mesh, bands at 3 k-points): 28 s on 16 vCPUs (AMD EPYC).", "r²SCAN single point with independent-particle optics (40 atoms, 54 k-points, 318 bands, k·p interpolation between the k-points): 4.1 min on 4 vCPUs (AMD EPYC).", "r²SCAN single point with independent-particle optics (40 atoms, 54 k-points, 1 k-point for the optics, 147 empty bands): 31 s on 4 vCPUs (AMD EPYC).", "Together these used 26 vCPU-minutes."]}}